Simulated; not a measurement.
{"material": "amorphous Hf₀.₆Sm₀.₄O₁.₈ on GaN", "family": "amorphous insulators on GaN and silicon carbide", "design": {"channel": "GaN", "host": "Hf", "guest": "Sm", "share": 0.4, "nitrogen": 0}, "what": "band alignment of amorphous Hf₀.₆Sm₀.₄O₁.₈ on GaN(0001)", "method": "The line-up is the mean of 10 stacks in r²SCAN, and the insulator's edges are the median of 6 vibrating cells in dielectric-dependent PBE0. All were quenched with the learned potential PET-MAD. The channel's edges are HSE06's, with spin–orbit coupling. The code is our DFT code, but for the channel's lattice and spin–orbit shift and the permittivity, which are VASP's. The interfaces are abrupt, with no interlayer. A stack has a gap if r²SCAN gives it over 0.3 eV at its one k-point. The others are averaged in, and the barriers are unsound if they are the majority. The optical permittivity is from r²SCAN in VASP.", "check_against_measurements": {"summary": "Barriers for holes were compared with 18 photoemission values from three groups, mostly of simple oxides on GaN. A change of insulator within one group's values was 0.63 eV off, against 1.03 eV for predicting no change, but among the metal oxides alone it was hardly better than predicting no change. Barriers for electrons failed the same check (1.6 eV off, no better than no change), and oxynitrides, the interface's own dipole and the other properties are unchecked.", "properties": {"barrier for holes": {"bar": "missed, with an error in a change of 0.63 eV, where 0.5 was allowed and predicting no change gives 1.03", "least_change_taken_as_resolved": "0.65 eV"}}, "failed": {"barrier for electrons": "an error in a change of 1.63 eV, against a bar of 0.50 and 1.60 for predicting no change"}}, "caveats": ["The learned potential treated Sm as Y. DFT has Sm with its 4f shell in the core, so the edges leave out any 4f levels.", "The hybrid's gaps of these glasses can miss those of real films by about 2 eV either way. Silica's is 9.9 eV against a measured 8.9 (Afanas'ev and Stesmans, 2000), and MgO's barriers on GaN are 2.3 eV for holes and 0.1 for electrons, against a measured 1.2 and 2.8 (Supardan and colleagues, 2019)."], "caution": "Some of these results are doubtful; see the notes after them.", "against_photoemission": "This very pair wasn't compared. In the check's HfO₂ on GaN, the barrier for holes is 0.31 eV above the median of 2 series of measurements (whose values span 1.3 eV). This design may miss by another amount.", "percent_of_stacks_with_a_gap": 100.0, "channel_gap_ev": 3.154, "values": {"electron_barrier_ev": 1.666, "hole_barrier_ev": 1.147, "insulator_gap_ev": 5.967, "density_g_cm3": 8.362, "optical_permittivity": 4.067}, "standard_errors_of_sampling": {"electron_barrier_ev": 0.083, "hole_barrier_ev": 0.092, "insulator_gap_ev": 0.074, "density_g_cm3": 0.084, "optical_permittivity": 0.046}, "definitions": "The barrier for holes is the channel's valence edge less the insulator's, and that for electrons is the insulator's conduction edge less the channel's. By our own rule, the glass's valence edge passes over one filled level for every 20 anions, which in oxides usually puts it 0.2 to 0.7 eV under the highest, and with nitrogen can put it further. Its conduction edge passes over up to as many empty levels that are spread over fewer than ten atoms.", "notes_on_the_results": {"known_limit": "Against 12 measured cases on GaN and SiC, ten of this method's conduction edges were within about 0.8 eV, as often high as low. MgO's was about 3 eV too low, and that of an oxide of Al and Ti 1.5 eV too high. So a change in the barrier for electrons between insulators was no better than predicting none. Where our DFT code holds a lanthanide's 4f shell in the core, it uses pslibrary's PAW files with an added f projector. That projector was set by agreement with VASP, so a repeat in VASP isn't wholly independent. "}, "run_times": ["r²SCAN and HSE06 on the channel's crystal in our DFT code (4 atoms): 11 s on 16 vCPUs (Intel Xeon).", "melt, quench and vibrations of the glass with PET-MAD, 6 runs (98 atoms): 1,818 to 1,900 s each on 4 vCPUs (AMD EPYC).", "r²SCAN relaxation of the glass in our DFT code, 6 runs (98 atoms): 141 to 737 s each on 16 vCPUs (AMD EPYC, Intel Xeon).", "levels of the glass in our DFT code, once with HSE06 and twice with dielectric-dependent PBE0, 6 runs (98 atoms): 332 to 904 s each on 16 vCPUs (AMD EPYC, Intel Xeon).", "melt and quench of the insulator on the channel with PET-MAD, 10 runs (275 atoms): 1,096 to 1,987 s each on 16 vCPUs (AMD EPYC).", "r²SCAN relaxation of the stack in our DFT code, 10 runs (365 atoms): 482 to 987 s each on 16 vCPUs (AMD EPYC, Intel Xeon)."]}